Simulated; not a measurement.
{"formula": "Co2RhIr2", "space_group": "P-3m1", "property": "relaxed structure and formation energy", "method": {"name": "r²SCAN", "program": "our DFT code", "known_error": "On magnetic metals in our tests, it missed measured formation enthalpies by 0.08 eV per atom and volumes by 2% on average. Its competing phases and elements may have used any of our builds. Put on one zero, their energies agreed within 0.13 meV per atom in nine of ten, but about one magnetic run in fifty ended in another state."}, "notes": ["A learned potential took the relaxation's first steps, and DFT finished it. No distortion of lower symmetry was looked for, except any that an order of spins or orbitals brings, so the crystal may be unstable against one.", "The values with spin–orbit coupling rest on a further run, with no atom moved and the spins started along c. All the others leave it out. In our tests on six compounds, our DFT code and VASP differed by 0.01 eV per atom on average in the coupling's effect on the formation energy.", "The hull is built from a list of measured and predicted phases of these elements, in the same method. Most of those were relaxed by a learned potential and then loosely by DFT, which in a few left the potential's cell as it was.", "In our tests the cohesive energies of 22 transition metals missed by 0.4 eV per atom on average, and a compound carries its elements' errors in proportion.", "The states at the Fermi level are averaged over about 0.1 eV.", "The formation energy is relative to ferromagnetic fcc Co (lower in r²SCAN than its usual form), fcc Rh and fcc Ir.", "Our list of phases has no other structure of this formula, so none was compared.", "r²SCAN puts the magnetic metals Cr, Fe and Co too low in energy beside many of their compounds, so one that has been made can seem unstable, most of all where that element is among its competing phases. In our tests, the formation energies of CoSb, Co₂P, Zr₂Co, HfCo₂, FeGe, FeSi and Cr₃Si lay about 0.1 to 0.2 eV per atom above measured ones, but those of Pt's alloys with Cr or Fe (CrPt₃, FePt, FePt₃ and Fe₃Pt) lay about as far below.", "r²SCAN can give a metal moments that are too large, or that the real one lacks, and can choose the wrong order."], "caution": "Some of these results are doubtful; see the notes after them.", "structure": {"cell": {"a": 2.662, "c": 10.546}, "sites": [["Co", "2d", "1/3", "2/3", 0.4109], ["Rh", "1a", 0, 0, 0], ["Ir", "2d", "1/3", "2/3", 0.7872]], "relaxed_in": "r²SCAN", "before_relaxation": {"source": "a calculated one from the Alexandria database", "space_group": "P-3m1", "cell": {"a": 2.684, "c": 10.59}, "sites": [["Co", "2d", "1/3", "2/3", 0.4103], ["Rh", "1a", 0, 0, 0], ["Ir", "2d", "1/3", "2/3", 0.786]]}}, "values": {"formation_energy_eV_per_atom": 0.028, "energy_above_hull_meV_per_atom": 45, "cohesive_energy_eV_per_atom": 5.8, "band_gap_eV": 0.0, "states_at_fermi_level_per_eV_per_atom": 0.99, "unenhanced_sommerfeld_coefficient_mJ_per_K2_per_mol_of_atoms": 2.33, "density_g_per_cm3": 15.53, "volume_Å3_per_atom": 12.95, "magnetic_order": "ferromagnetic", "kind_of_order_is_decided_in_this_method": false, "net_moment_μB_per_formula_unit": 3.96, "formation_energy_with_spin_orbit_eV_per_atom": 0.018, "band_gap_with_spin_orbit_eV": 0.0, "states_at_fermi_level_with_spin_orbit_per_eV_per_atom": 0.97, "dimensions_of_bonding": 3, "is_polar": false, "nearest_neighbours_Å": {"Co–Co": 2.43, "Co–Ir": 2.59, "Rh–Rh": 2.66}, "neighbours": {"Co": "9 Co (3 at 2.43 and 6 at 2.66 Å) and 3 Ir at 2.59 Å [anticuboctahedron]", "Rh": "6 Rh at 2.66 Å and 6 Ir at 2.72 Å [cuboctahedron]", "Ir": "3 Co at 2.59 Å, 6 Ir at 2.66 Å and 3 Rh at 2.72 Å [cuboctahedron]"}, "lowest_mixture_of_other_formulas": [{"formula": "RhIr2", "space_group": "Immm", "share_of_atoms": 0.6, "formation_energy_eV_per_atom": -0.027, "structure_is_from": "Alexandria"}, {"formula": "Co", "share_of_atoms": 0.4}], "energy_above_that_mixture_meV_per_atom": 45}, "notes_on_the_results": {"notes": ["The magnetic order is undecided, since the lowest states are too close to rank with confidence."]}, "run_times": {"relaxation_and_ground_state": ["The learned potential PET-OMat, first guess at the structure, which DFT may not use (5 atoms): 7 s on 4 vCPUs (Intel Xeon).", "Our DFT code, r²SCAN single point, 10 runs: from 8 s (5 atoms, 676 k-points, light settings) to 26 s (5 atoms, 1,800 k-points, spin-polarised) on 4 vCPUs (AMD EPYC), summing to 2.8 min.", "Our DFT code, r²SCAN single point, 8 runs (spin-polarised): from 17 s (10 atoms, 392 k-points, light settings) to 37 s (20 atoms, 192 k-points, light settings) on 16 vCPUs (AMD EPYC), summing to 3.2 min.", "Our DFT code, r²SCAN relaxation, 7 runs (spin-polarised): from 12 s (5 atoms, 784 k-points, 4 steps) to 75 s (20 atoms, 144 k-points, 7 steps) on 16 vCPUs (AMD EPYC), summing to 3.1 min.", "Our DFT code, r²SCAN single point with band energies (5 atoms, 1,800 k-points, bands at 399 k-points, spin-polarised): 20 s on 16 vCPUs (AMD EPYC).", "Our DFT code, r²SCAN single point with density of states (5 atoms, 288 k-points, 2,304-point k-mesh for the density of states, spin-polarised): 16 s on 4 vCPUs (AMD EPYC).", "Our DFT code, r²SCAN+SOC single point with density of states (5 atoms, 288 k-points, 2,304-point k-mesh for the density of states): 18 s on 16 vCPUs (AMD EPYC).", "Together these used 2.1 vCPU-hours."]}}